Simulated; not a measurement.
{"formula": "BaGeO3", "space_group": "P2_12_12_1", "property": "point defect", "of": {"defect": "Ge vacancy"}, "method": {"name": "r²SCAN supercell at one k-point, searched from several starting structures in PBEsol, corrected for its size, and set against HSE06's band edges", "program": "VASP 6.6.1, with our DFT code for the band edges and the permittivity, and pydefect 0.10.1 for the correction", "known_error": "This sort of defect wasn't checked systematically, but donors' levels deeper than 0.1 eV were 0.4 eV from measured ones on average, and anion vacancies' 0.6 eV; formation energies were 0.5 eV off for Schottky and Frenkel pairs, nearly all in halides, and a like calculation of neutral oxygen vacancies was 0.8 eV off."}, "notes": ["Charges from +4 to −4 were calculated, in a supercell of 80 atoms whose images lie 10.9 Å apart. There, at one mean-value k-point, away from Γ, VASP relaxed 79 defect structures with PBEsol, and then, with r²SCAN, the best at each charge that the defect held. A relaxation stops, often at its first step in the second functional, once it is predicted to gain under 4 meV more in the first or 8 meV in the second, and that gain is counted. One that runs out of steps may have up to 50 meV left. The size correction (after Kumagai and Oba) uses a static permittivity of 10.2 to 11.7 by axis.", "Each charge's spin was chosen at a k-point that splits degenerate levels, and in PBEsol unless another came close there, so a higher one may be the true one. Only the nearest neighbours are listed, so longer bonds may be left out.", "The remaining notes are on the crystal's structure and ground state.", "A real form can lie above another if it is made at high pressure or temperature. DFT can also misrank two forms, as r²SCAN puts rutile above anatase, and hcp Co above bcc.", "The gap in r²SCAN is typically 20 to 30% too narrow, by our tests."], "caution": "Some of these results are doubtful; see the notes after them.", "structure": {"cell": {"a": 4.625, "b": 5.735, "c": 12.875}, "sites": [["Ba", "4a", 0.2237, 0.1828, 0.3606], ["Ge", "4a", 0.1742, 0.8074, 0.5762], ["O", "4a", 0.2099, 0.2865, 0.9492], ["O", "4a", 0.2368, 0.1026, 0.5884], ["O", "4a", 0.2443, 0.6156, 0.6757]], "relaxed_in": "r²SCAN", "starting_structure": "a calculated one from the Materials Project"}, "values": {"stable_charges": null, "transition_levels": null, "formation_energy_with_fermi_level_at_valence_band_top_eV": null, "formation_energy_with_fermi_level_in_mid_gap_eV": null}, "ground_state": {"method": "r²SCAN", "program": "our DFT code", "energy_above_hull_meV_per_atom": 15, "magnetic_order": "none"}, "notes_on_the_results": {"notes": ["The band edges are HSE06's, by our DFT code, 5.5 eV apart. Aligned by the mean electrostatic potential, HSE06's valence-band top lies 0.80 eV below r²SCAN's, and its conduction-band bottom 0.34 eV above r²SCAN's, whose gap is 4.35 eV with the supercell's settings. Unless it is said below, a deep level stays put while those edges move, so its depth changes by that edge's shift.", "The defect's levels aren't settled, since at a charge of −3 a run didn't finish or didn't settle.", "The study goes on without counting those runs of the defect, so none of the numbers below is settled. As the Fermi level rises through the gap, the defect's charge goes from +3 to +2, then +1, then 0, then −1, then −2, then −4. (+3/+2) lies 0.46 eV above the valence-band top and 5.03 eV below the conduction-band bottom. (+2/+1) lies 0.79 eV above the valence-band top and 4.70 eV below the conduction-band bottom. (+1/0) lies 1.73 eV above the valence-band top and 3.76 eV below the conduction-band bottom. (0/−1) lies 2.12 eV above the valence-band top and 3.36 eV below the conduction-band bottom. (−1/−2) lies 3.41 eV above the valence-band top and 2.07 eV below the conduction-band bottom. (−2/−4) lies 4.58 eV above the valence-band top and 0.91 eV below the conduction-band bottom. It takes more than one electron at once (negative U), and there the charge −3 lies 0.46 eV higher.", "At a charge of −4, its 4 nearest O (at first 1.72 to 1.81 Å away) move by 0.3 to 0.9 Å outwards. At a charge of −2, one O atom nearby moves 3.3 Å, into the empty site, and then has 1 O at 1.50 Å, while one other O atom moves 1.6 Å away from the site. At a charge of −1, with one unpaired electron and 96% of the atoms' spin on two O, one O atom nearby moves 3.2 Å, into the empty site, and then has 1 O at 1.35 Å. At a charge of 0, with two unpaired electrons and 88% of the atoms' spin on two O, one O atom nearby moves 2.2 Å, into the empty site, and then has 1 O at 1.26 Å. At a charge of +1, with one unpaired electron and 98% of the atoms' spin on three O, one O atom nearby moves 1.8 Å, into the empty site, and then has 2 O at 1.36 to 1.39 Å, while 3 other O atoms move 1.1 to 1.7 Å.", "Formation energy, not settled: 3.08 eV with the Fermi level in mid-gap (0.73 eV at the valence-band top and −3.55 eV at the conduction-band bottom), under the conditions of growth that favour the defect most, with a chemical potential, counted from the element at 0 K, of −3.65 eV for Ge, in equilibrium with O₂ gas at 1000 K and 1 bar and solid Ba₂GeO₄ from the Materials Project. Under the conditions that favour it least, it costs 3.65 eV more. Where the energy is below zero, the defect would form until it had moved the Fermi level.", "At a charge of 0 the defect can capture an electron from the conduction-band bottom, which frees 3.36 eV. Its luminescence isn't settled, since its levels aren't, so these numbers are only for information. The atoms then move, by 8.0 amu^½ Å in mass-weighted distance, and give 1.51 eV to phonons, so the emission peaks at 1.86 eV. Of that relaxation, 0.40 eV is the correction for the cell's size, mostly for the ions' polarisation beyond it. The motion and its forces are only those within the cell. By the forces that set off that motion, the phonons' mean energy is 76 meV, and so the Huang–Rhys factor is 20. That makes the band 0.80 eV wide at half its height in the cold, and 0.84 eV at 300 K. The two states' parabolas cross 0.57 eV up, which is the classical barrier to capture without light. Any error in HSE06's gap passes into these energies.", "At a charge of +4, +2, 0 and −3 at least one starting structure didn't settle, or rearranged the whole cell, and is left out. At a charge of −2 or above, the vacancy's holes can bond the anions around it in many ways. So further starting structures brought those anions together, or moved one towards the empty site. The most promising new structures, if any, were also relaxed in r²SCAN, and count where it finds them clearly lower. A still lower one isn't ruled out.", "The remaining notes are on the crystal's structure and ground state.", "The crystal lies 15 meV per atom above another structure of this formula, one from OQMD in space group C2/c."]}, "run_times": {"this_property": ["Our DFT code, r²SCAN single point (20 atoms, 24 k-points): 19 s on 4 vCPUs (Intel Xeon 6975P-C).", "Our DFT code, HSE06 single point with band energies (20 atoms, 18 k-points, bands at 2 k-points): 2.7 min on 16 vCPUs (Intel Xeon).", "Our DFT code, r²SCAN single point with band energies (20 atoms, 64 k-points, bands at 4 k-points): 25 s on 4 vCPUs (Intel Xeon 6975P-C).", "Our DFT code, r²SCAN DFPT Γ-point phonons, permittivity and Born charges with their ground state (20 atoms, 24 k-points, further k-points of its own for the field's response): 7.3 min on 4 vCPUs (Intel Xeon Platinum 8259CL).", "pydefect, finite-size charge corrections, 72 runs: 2 to 3 s each on 4 vCPUs, summing to 2.8 min.", "Its runs, timed or not, include those on the perfect crystal, and any on an element, but not those behind its hull of competing phases."]}}